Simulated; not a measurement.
{"material": "amorphous SiO₂/largely crystalline HfO₂ with an oxide layer of 50% Ba and 50% Rb", "family": "dipole layers between amorphous silica and largely crystalline hafnia", "design": {"dopant": "Ba", "codopant": "Rb", "share": 50}, "added_cations_1e14_per_cm2": {"Ba": 3.63, "Rb": 3.63}, "method": "Learned potentials made this structure. NEP89 quenched the two films, and PET-MAD relaxed them, and then, with every mass set to 25 u, melted the middle of the stack at 5000 K, held it at 3200 K for 4.5 ps, cooled it to 1400 K in 9 ps and then to 100 K, and relaxed it. r²SCAN at 500 eV (PAW, Γ point, dipole correction) then relaxed it for up to 12 steps, towards 0.12 eV/Å. Atoms tagged 0 stayed where the potentials put them, and those tagged 2 moved as one body. The undoped stacks' and crystalline oxides' values were calculated beforehand in the DFT code, with the same PAW files. A threshold shift is the vacuum step of a blank, which is the same stack with a layer of HfO₂, less this stack's.", "check_against_measurements": "This method missed its check: for six elements, differences between mean shifts were 0.32 V off, where 0.25 was allowed and predicting no change gives 0.44. That supports a large change's direction, and not its size. The other quantities are unchecked. No measured shift was compared for Ba. No measured shift was compared for Rb.", "limits": "There is no silicon channel, gate metal or fixed charge, and the layer was put at the interface by hand. The potentials have no explicit long-range electrostatics. PET-MAD's energies favour large dipoles more than r²SCAN's do, so it probably exaggerates differences between layers. The slab's free faces can set its gap. The melt's height is fixed by an assumed volume for each oxide, which the added thickness mostly repeats.", "note": "This is one small glass. Its step scatters from glass to glass by 0.6 to 1.2 V, depending on the layer, so only the mean of many is a prediction. A state's shares are as the DFT code divides it among the atoms, and another division would give other shares.", "zero_of_the_shifts": "The blank only adds HfO₂ to HfO₂, which should shift nothing, yet its vacuum step lies 0.26 ± 0.05 V from that of the stack with no layer, for an unknown cause. So the zero of these shifts is unsure by about that much, and those from the blank were mostly more negative than the measured ones.", "threshold_shift_of_all_cells_V": {"mean": -1.64, "standard_error": 0.106, "cells": 126, "mean_from_the_stack_with_no_layer": -1.378}, "r2SCAN": {"vacuum_step_hafnia_less_silica_eV": 0.178, "slab_gap_eV": 3.592, "highest_filled_state_shares": {"O": 0.96, "Si": 0.0, "Hf": 0.03, "Rb": 0.0, "Ba": 0.01}, "lowest_empty_state_shares": {"O": 0.67, "Si": 0.2, "Hf": 0.0, "Rb": 0.08, "Ba": 0.04}, "threshold_shift_V": -1.874, "largest_force_left_eV_per_angstrom": 0.643, "dopants": {"Ba": {"effective_coordination_number": 5.15, "oxygen_bond_angstrom": 2.672, "share_of_its_oxygens_on_Si": 0.67, "share_of_its_oxygens_on_Hf": 0.52}, "Rb": {"effective_coordination_number": 5.26, "oxygen_bond_angstrom": 2.989, "share_of_its_oxygens_on_Si": 0.78, "share_of_its_oxygens_on_Hf": 0.28}}, "Si_O_Si_bridges": 42, "oxygens_on_one_Si": 12, "O_O_bonds": 0}, "structure_from_the_learned_potentials": {"cell_angstrom": [10.5, 10.5, 30.0], "elements": "O O O O O Si Si O O O O O O O Si O O Si O O O Si Si Si Si O O Si O O O Si O Si O O O O O O O Si O O O Si O Si O O Si Si O O Si O Si O O Si Si O O O Si O Si O O Si O Si O O O O Hf Hf O Hf Hf O O O O O O O O Hf O O Hf Hf O Hf O Hf Hf O O O Hf O Hf Hf O Hf O Hf O O O O Hf O Hf Hf O Hf O Hf O Hf O O O O O O O O O O O O O O O Hf Hf Hf O O Rb Ba O Rb O Ba O Rb Rb Ba O O Ba O", "tags": "00010000110000011110000101110100111110010010011010111110110100111001111021121221221111122221212221111121122211212212122211121112221211222121211211111111111111", "positions_angstrom": [[8.595, 2.858, 5.411], [7.49, 2.323, 7.722], [4.572, 2.184, 8.006], [5.104, 6.289, 20.943], [8.938, 7.068, 8.663], [7.246, 3.088, 6.312], [4.482, 1.883, 6.417], [7.182, 4.684, 6.595], [8.565, 3.049, 12.087], [6.517, 1.102, 9.848], [0.291, 10.341, 8.076], [3.583, 8.041, 5.96], [9.866, 8.601, 6.37], [5.073, 6.066, 6.524], [10.054, 2.414, 6.014], [9.576, 7.199, 11.102], [10.474, 4.84, 11.634], [5.132, 1.731, 9.514], [9.87, 10.465, 18.035], [5.875, 2.416, 5.733], [7.478, 7.368, 6.561], [3.532, 6.531, 6.564], [8.811, 2.454, 8.644], [5.686, 7.027, 10.002], [6.568, 6.095, 7.098], [9.148, 3.681, 9.607], [4.04, 0.523, 9.97], [9.87, 0.759, 16.589], [2.935, 6.519, 8.084], [2.962, 4.67, 10.301], [10.207, 0.818, 5.676], [3.209, 9.513, 6.547], [4.051, 4.219, 12.735], [0.887, 9.011, 11.445], [2.27, 9.48, 10.704], [8.398, 1.17, 16.221], [9.1, 1.158, 9.579], [2.65, 5.409, 5.75], [6.499, 6.269, 8.719], [4.895, 3.06, 10.449], [4.184, 0.282, 6.172], [2.167, 3.931, 6.291], [0.967, 5.998, 9.556], [8.343, 9.506, 8.188], [10.048, 2.59, 7.624], [8.315, 6.851, 10.176], [9.22, 3.806, 14.542], [9.527, 10.202, 9.086], [7.942, 5.401, 10.862], [0.786, 3.398, 5.587], [4.319, 4.39, 11.212], [6.24, 5.304, 18.118], [10.184, 9.511, 10.415], [4.617, 8.264, 9.944], [0.422, 6.303, 11.045], [2.064, 4.099, 7.925], [3.55, 9.5, 9.693], [6.844, 4.926, 16.676], [1.741, 9.798, 5.952], [9.017, 4.208, 11.126], [8.673, 8.107, 7.394], [3.147, 9.31, 8.149], [1.34, 7.426, 11.782], [10.334, 10.025, 15.481], [9.835, 10.182, 13.894], [3.262, 2.797, 5.886], [2.335, 5.307, 8.996], [7.029, 7.775, 10.595], [9.703, 1.294, 13.558], [8.632, 2.583, 13.734], [7.1, 2.124, 13.91], [0.245, 10.005, 6.486], [3.943, 2.717, 24.522], [3.887, 1.021, 19.277], [6.067, 0.281, 18.173], [1.501, 2.717, 24.582], [6.047, 0.942, 20.047], [2.651, 4.466, 24.157], [9.151, 7.966, 22.568], [9.712, 0.938, 20.127], [0.062, 6.215, 23.058], [9.192, 9.721, 24.518], [7.89, 6.589, 20.615], [5.011, 9.166, 16.06], [0.555, 1.862, 16.497], [5.542, 9.733, 20.98], [3.75, 1.453, 16.658], [9.191, 2.72, 24.521], [6.75, 2.718, 24.575], [2.65, 0.966, 24.156], [6.43, 0.968, 22.757], [10.201, 9.702, 20.951], [7.897, 4.468, 24.149], [4.221, 10.014, 17.572], [1.501, 9.714, 24.581], [0.064, 2.718, 23.052], [9.153, 0.974, 22.564], [4.253, 4.461, 20.339], [2.688, 1.035, 20.804], [7.836, 9.044, 19.809], [4.251, 8.426, 19.104], [7.893, 1.641, 19.925], [2.65, 7.965, 24.158], [10.309, 2.832, 20.958], [0.692, 8.568, 17.583], [5.312, 6.218, 23.048], [6.426, 4.468, 22.758], [7.897, 7.967, 24.15], [6.37, 6.927, 18.331], [2.13, 1.795, 17.744], [3.903, 0.968, 22.57], [1.16, 1.208, 19.479], [6.75, 6.219, 24.574], [3.943, 9.72, 24.528], [9.503, 7.874, 20.186], [3.902, 7.972, 22.571], [2.927, 7.852, 20.448], [7.9, 0.968, 24.148], [1.179, 0.967, 22.766], [0.066, 9.716, 23.051], [9.788, 4.46, 18.998], [8.571, 4.697, 20.495], [6.988, 4.463, 19.335], [5.313, 2.718, 23.049], [5.302, 2.692, 20.919], [10.374, 6.004, 20.935], [1.804, 3.718, 18.192], [1.177, 4.469, 22.771], [1.503, 6.216, 24.589], [3.946, 6.218, 24.525], [1.193, 7.938, 19.42], [6.751, 9.719, 24.576], [2.177, 9.979, 17.431], [2.467, 9.64, 21.116], [9.148, 4.474, 22.566], [3.899, 4.472, 22.568], [9.192, 6.217, 24.53], [2.592, 5.736, 20.301], [1.178, 7.962, 22.769], [6.271, 7.871, 20.11], [5.312, 9.719, 23.052], [1.124, 4.33, 19.98], [9.447, 7.646, 18.176], [6.428, 7.969, 22.759], [6.488, 5.28, 13.883], [6.228, 2.384, 16.396], [0.629, 9.71, 12.886], [2.785, 8.332, 14.608], [1.022, 7.219, 16.29], [7.494, 8.971, 16.798], [4.718, 4.73, 18.41], [1.843, 3.094, 14.208], [1.516, 2.037, 9.949], [9.855, 5.202, 16.637], [2.638, 3.14, 20.708], [5.141, 5.818, 10.896], [6.856, 0.248, 12.199], [8.506, 9.388, 13.597]]}, "structure_after_r2SCAN": {"cell_angstrom": [10.5, 10.5, 30.0], "elements": "O O O O O Si Si O O O O O O O Si O O Si O O O Si Si Si Si O O Si O O O Si O Si O O O O O O O Si O O O Si O Si O O Si Si O O Si O Si O O Si Si O O O Si O Si O O Si O Si O O O O Hf Hf O Hf Hf O O O O O O O O Hf O O Hf Hf O Hf O Hf Hf O O O Hf O Hf Hf O Hf O Hf O O O O Hf O Hf Hf O Hf O Hf O Hf O O O O O O O O O O O O O O O Hf Hf Hf O O Rb Ba O Rb O Ba O Rb Rb Ba O O Ba O", "tags": "00010000110000011110000101110100111110010010011010111110110100111001111021121221221111122221212221111121122211212212122211121112221211222121211211111111111111", "positions_angstrom": [[8.595, 2.858, 5.411], [7.49, 2.323, 7.722], [4.572, 2.184, 8.006], [5.43, 6.315, 20.579], [8.938, 7.068, 8.663], [7.246, 3.088, 6.312], [4.482, 1.883, 6.417], [7.182, 4.684, 6.595], [8.63, 2.995, 12.089], [6.549, 1.383, 9.87], [0.291, 10.341, 8.076], [3.583, 8.041, 5.96], [9.866, 8.601, 6.37], [5.073, 6.066, 6.524], [10.054, 2.414, 6.014], [9.604, 7.175, 11.097], [10.485, 4.812, 11.584], [5.09, 1.808, 9.532], [10.002, 10.793, 17.772], [5.875, 2.416, 5.733], [7.478, 7.368, 6.561], [3.532, 6.531, 6.564], [8.811, 2.454, 8.644], [5.705, 7.029, 10.006], [6.568, 6.095, 7.098], [9.072, 3.702, 9.582], [4.179, 0.475, 9.994], [10.186, 1.004, 16.31], [2.935, 6.519, 8.084], [2.919, 4.847, 10.383], [10.207, 0.818, 5.676], [3.209, 9.513, 6.547], [4.039, 4.319, 12.783], [0.93, 8.963, 11.351], [2.318, 9.485, 10.691], [8.816, 1.57, 15.727], [9.084, 1.145, 9.593], [2.65, 5.409, 5.75], [6.499, 6.269, 8.719], [4.71, 3.094, 10.469], [4.184, 0.282, 6.172], [2.167, 3.931, 6.291], [0.925, 5.991, 9.477], [8.343, 9.506, 8.188], [10.048, 2.59, 7.624], [8.336, 6.831, 10.181], [9.375, 3.815, 14.412], [9.527, 10.202, 9.086], [7.963, 5.394, 10.889], [0.786, 3.398, 5.587], [4.26, 4.455, 11.248], [6.544, 5.505, 17.662], [10.185, 9.479, 10.4], [4.631, 8.249, 9.93], [0.445, 6.261, 10.989], [2.064, 4.099, 7.925], [3.59, 9.513, 9.677], [6.822, 5.231, 16.111], [1.741, 9.798, 5.952], [9.025, 4.169, 11.117], [8.673, 8.107, 7.394], [3.147, 9.31, 8.149], [1.386, 7.394, 11.694], [10.569, 10.103, 15.356], [9.939, 10.112, 13.809], [3.262, 2.797, 5.886], [2.335, 5.307, 8.996], [7.056, 7.765, 10.599], [9.683, 1.176, 13.351], [8.711, 2.509, 13.816], [7.124, 2.148, 13.876], [0.245, 10.005, 6.486], [4.231, 2.797, 24.154], [4.187, 1.098, 18.994], [6.363, 0.305, 17.867], [1.79, 2.796, 24.215], [6.322, 1.012, 19.74], [2.939, 4.546, 23.789], [9.439, 8.045, 22.2], [9.959, 1.047, 19.784], [0.351, 6.295, 22.69], [9.48, 9.801, 24.151], [8.193, 6.634, 20.208], [5.249, 9.165, 15.758], [0.955, 1.987, 16.195], [5.824, 9.794, 20.627], [4.138, 1.463, 16.388], [9.479, 2.8, 24.153], [7.038, 2.798, 24.208], [2.938, 1.045, 23.788], [6.719, 1.048, 22.39], [10.483, 9.794, 20.575], [8.185, 4.547, 23.782], [4.525, 10.037, 17.276], [1.79, 9.794, 24.213], [0.352, 2.797, 22.684], [9.442, 1.054, 22.197], [4.489, 4.522, 20.027], [2.931, 1.102, 20.494], [8.126, 9.149, 19.516], [4.502, 8.485, 18.791], [8.131, 1.809, 19.567], [2.938, 8.044, 23.79], [10.535, 2.977, 20.573], [1.002, 8.638, 17.187], [5.6, 6.298, 22.68], [6.715, 4.548, 22.391], [8.186, 8.047, 23.782], [6.67, 7.1, 17.972], [2.506, 1.814, 17.446], [4.191, 1.048, 22.203], [1.434, 1.329, 19.162], [7.039, 6.298, 24.206], [4.232, 9.8, 24.16], [9.798, 7.979, 19.82], [4.19, 8.052, 22.203], [3.169, 7.944, 20.122], [8.188, 1.048, 23.78], [1.467, 1.047, 22.399], [0.354, 9.795, 22.684], [10.276, 4.539, 18.549], [8.966, 4.761, 20.031], [7.648, 4.654, 18.504], [5.601, 2.797, 22.681], [5.622, 2.821, 20.538], [10.649, 6.062, 20.542], [2.437, 3.741, 18.02], [1.465, 4.548, 22.403], [1.792, 6.295, 24.221], [4.234, 6.298, 24.157], [1.451, 8.045, 19.061], [7.039, 9.798, 24.208], [2.452, 10.079, 17.13], [2.717, 9.703, 20.808], [9.436, 4.554, 22.198], [4.188, 4.552, 22.2], [9.48, 6.297, 24.162], [2.861, 5.819, 19.986], [1.467, 8.042, 22.402], [6.573, 7.944, 19.803], [5.6, 9.798, 22.685], [1.463, 4.369, 19.681], [9.736, 7.808, 17.77], [6.716, 8.049, 22.391], [6.673, 5.232, 13.472], [6.515, 2.558, 16.371], [0.713, 9.687, 12.794], [3.092, 8.758, 14.152], [1.506, 7.289, 15.957], [7.752, 9.072, 16.442], [5.145, 4.808, 18.136], [3.4, 5.063, 15.721], [1.42, 2.139, 12.133], [9.75, 5.338, 16.31], [2.897, 3.182, 20.539], [5.183, 5.817, 10.91], [7.151, 0.389, 12.001], [8.639, 9.252, 13.681]]}, "run_times": ["melt and quench of 2 cells with the learned potential PET-MAD, 64 runs (158 atoms): 2,030 to 7,822 s each on 4 vCPUs (AMD EPYC, Intel Xeon).", "r²SCAN relaxation, 126 runs (158 atoms): 132 to 1,208 s each on 16 vCPUs (AMD EPYC, Intel Xeon).", "HSE06 single point, 4 runs (158 atoms): 403 to 913 s each on 16 vCPUs (AMD EPYC, Intel Xeon)."]}